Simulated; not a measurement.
{"formula": "BiHgN", "space_group": "C2/m", "property": "optical response and colour of a metal", "method": {"name": "r²SCAN+rVV10", "program": "dft", "known_error": "In our tests on 21 metals, its reflectance near 633 nm missed the measured one by 4 percentage points in the median, but by 19 to 28 in copper, TiN and AuAl₂, and in an earlier test by 38 in VN."}, "notes": ["The spectrum is that of independent particles, without local fields or spin–orbit coupling. The free electrons' damping isn't calculated, but taken as 0.1 eV. The transitions between bands are smeared by 0.1 eV, and their lifetimes, which would smooth peaks and dips, are left out.", "A reflectance is a flat surface's at normal incidence, and the colour is that of its mirror reflection in daylight. They and ε are means over polarisations. The film is free-standing and has that mean ε, and the sunlight is AM1.5G. The sphere is far smaller than the wavelength, and a value for a range is a mean over photon energy. The dip is the lowest clear local minimum from 390 to 750 nm, and its place is only rough.", "Local fields would change ε most for light polarised perpendicular to its layers."], "caution": "The crystal's structure or ground state is in some doubt; see the notes after the results.", "values": {"unscreened_plasma_energy_of_free_electrons_eV": null, "polarisation_of_plasmon_and_onset": "none, as they are those of the mean ε", "lowest_plasmon_eV": null, "interband_onset_eV": null, "reflectance_percent": {"450 nm": 41, "550 nm": 40, "633 nm": 43, "650 nm": 42}, "permittivity_at_633_nm": {"ε1": 7.1, "ε2": 17}, "dip_in_reflectance": {"wavelength_nm": 480, "reflectance_percent": 39}, "interband_ε2": {"0.5 eV": 26, "0.75 eV": 6.2, "1 eV": 4.3, "1.25 eV": 7.7, "1.5 eV": 8.2, "2 eV": 16, "3 eV": 11, "5 eV": 4.2}, "colour_CIELAB": {"L*": 70, "a*": 4, "b*": -1, "C*": 4}, "sunlight_absorbed_by_an_opaque_piece_percent": 61, "daylight_through_a_10_nm_film_percent": 35, "width_of_hyperbolic_range_eV": 0.0, "absorption_of_a_small_sphere_in_water_um2_per_um3": {"400 to 700 nm": 9.6, "700 to 1350 nm": 3.2}, "mean_interband_ε2_from_800_to_2500_nm": 8.1}, "structure": {"cell": {"a": 8.692, "b": 5.027, "c": 8.967, "beta": 108.29}, "sites": [["Bi", "4i", 0.0618, 0, 0.1754], ["Hg", "4i", 0.2713, 0, 0.8219], ["N", "4i", 0.4382, 0, 0.5036]], "relaxed_in": "r²SCAN+rVV10", "starting_structure": "a calculated one from the Open Quantum Materials Database"}, "ground_state": {"method": "r²SCAN+rVV10", "program": "dft", "energy_above_hull_meV_per_atom": 152, "magnetic_order": "none"}, "notes_on_the_results": {"notes": ["In this method it is a semimetal, whose few free carriers depend on how the Fermi level is smeared. Their plasma energy comes out about 0.7 eV (0.9 at 20° from a, 0.9 at 20° from b and 0.1 perpendicular to the ab plane), which is too rough to count as a value, and the plasmon gets none either.", "Up to 8 eV, the mean ε₂ of the transitions between bands has local peaks of 17 at 1.9 eV, 14 at 2.8 eV, 10 at 3.7 eV and 6.1 at 5.5 eV. It is already over 1 at 0.3 eV, the lowest energy that is looked at, so no onset is given.", "At 633 nm, by axis, ε is 6.1 + 23i along b, 6.9 + 2.8i at 33° from c and 8.5 + 24i at 15° from a. Depending on the polarisation, the reflectance runs from 21 to 54%, a contrast of 33 points.", "Between 0.5 and 5 eV, a small sphere of it in water absorbs with its most prominent peak at 4.28 eV, where its cross-section for each volume is 86 μm² per μm³ and ε is −2.1 + 3.7i for the polarisation that absorbs most. The sphere's plasmon needs ε₁ near −3.5 and a small ε₂.", "From 2.84 eV to 3.99 eV, ε₁ is negative for one polarisation and positive for another, and that is the widest of several such stretches. But to count as hyperbolic it has to be larger in size than ε₂ in both, and no such range is 0.05 eV wide. Within that stretch it comes nearest at 3.70 eV, where ε is −4.4 + 7.3i at 7° from a and 9.8 + 16i nearly perpendicular to the ab plane.", "The remaining notes are on the crystal's structure and ground state.", "The crystal's relaxation began in space group P-1 with 6 atoms in the primitive cell, and ended within 0.03 Å of the higher symmetry of space group C2/m.", "The ground state's bands, in r²SCAN+rVV10, touch or overlap only slightly, and that functional can close a real gap.", "Spin–orbit coupling takes the ground state's density of states at the Fermi level from 0.04 to 0.13 per eV per atom."]}, "run_times": {"this_property": ["r²SCAN+rVV10 single point with independent-particle optics (6 atoms, 196 k-points, 51 empty bands): 5.2 min on 16 vCPUs (AMD EPYC)."]}}